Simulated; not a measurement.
{"formula": "NiSb3(PO4)6", "space_group": "R3", "property": "Mössbauer parameters", "of": {"nucleus": "121Sb"}, "method": {"name": "r²SCAN", "program": "dft", "known_error": "In our tests its isomer shifts missed 16 measured ones by 0.5 mm/s on average, and its quadrupole couplings missed 83 measured ones of various elements, three of them Sb's, by 10% in the median."}, "notes": ["The parameters are for atoms at rest. Velocities are for the γ ray of 37.13 keV. They are calculated without the U, on the structure and in the magnetic order that r²SCAN+U gave. The coupling is eQVzz, for the ground level's tabulated quadrupole moment Q of −543 mb (Stone, IAEA, INDC(NDS)-0833, 2021). A site's number counts its element's sites in the structure's order.", "The hyperfine field rests on the calculated magnetic order, leaves out its orbital and dipolar parts, and isn't given as a value. At Sb in Pd₂MnSb it was 15% too large (Phys. Rev. C 13, OSTI 7362589).", "The isomer shift is against InSb, from the density at the nucleus by a straight line that is fitted to the measured shifts of 16 sites. In our tests that line put InSb itself at +0.47 mm/s, and not at zero. How well it ranks similar crystals hasn't been tested.", "Spin–orbit coupling is left out, which can move the gradients at and beside Sb. In our tests it moved some heavy elements' by next to nothing, and Bi's in Bi₂Se₃ by over half.", "The gradients are those of the magnetic state, whose order, uneven filling of the orbitals or slight distortion can give a site a gradient or an asymmetry that the structure's symmetry forbids.", "The remaining notes are on the crystal's structure and ground state.", "In our tests on oxides, the gap in r²SCAN with a U missed measured ones by 0.5 eV on average, and was about as often too wide as too narrow.", "r²SCAN+U can choose the wrong magnetic order, or give one to a crystal that really has none."], "caution": "The crystal's structure or ground state is in some doubt; see the notes after the results.", "values": {"sites": {"Sb1": {"isomer_shift_mm_per_s": 10.03, "quadrupole_coupling_mm_per_s": 0.59, "Vzz_1e21_V_per_m2": -1.35, "asymmetry": 0, "Vzz_axis": "along c", "contact_hyperfine_field_T": null}, "Sb2": {"isomer_shift_mm_per_s": 10.22, "quadrupole_coupling_mm_per_s": 0.31, "Vzz_1e21_V_per_m2": -0.71, "asymmetry": 0, "Vzz_axis": "along c", "contact_hyperfine_field_T": null}, "Sb3": {"isomer_shift_mm_per_s": 9.83, "quadrupole_coupling_mm_per_s": -0.17, "Vzz_1e21_V_per_m2": 0.4, "asymmetry": 0, "Vzz_axis": "along c", "contact_hyperfine_field_T": null}}, "mean_isomer_shift_mm_per_s": 10.03}, "structure": {"cell": {"a": 8.273, "c": 22.215}, "sites": [["Ni", "3a", 0, 0, 0.0037], ["Sb", "3a", 0, 0, 0.2138], ["Sb", "3a", 0, 0, 0.499], ["Sb", "3a", 0, 0, 0.708], ["P", "9b", 0.004, 0.2848, 0.104], ["P", "9b", 0.0025, 0.7127, 0.6079], ["O", "9b", 0.0835, 0.2213, 0.7583], ["O", "9b", 0, 0.8028, 0.5472], ["O", "9b", 0.0855, 0.2201, 0.0561], ["O", "9b", -0.0302, 0.8011, 0.268], ["O", "9b", 0.1429, 0.4613, 0.8325], ["O", "9b", 0.1976, 0.7532, 0.3236], ["O", "9b", 0.1968, 0.7566, 0.6222], ["O", "9b", 0.1306, 0.4974, 0.113]], "relaxed_in": "r²SCAN+U (U = 2.4 eV on Ni)", "starting_structure": "a calculated one from the Materials Project"}, "ground_state": {"method": "r²SCAN+U", "program": "dft", "energy_above_hull_meV_per_atom": 13, "magnetic_order": "ferromagnetic", "kind_of_order_is_decided_in_this_method": false}, "notes_on_the_results": {"notes": ["At Sb1 the calculation gives a contact hyperfine field of −1.2 T, counted as positive along the crystal's net spin moment.", "At Sb2 the calculation gives a contact hyperfine field of +1.0 T, counted as positive along the crystal's net spin moment.", "At Sb3 the calculation gives a contact hyperfine field of −0.2 T, counted as positive along the crystal's net spin moment.", "By Löwdin's projections, Sb1's valence shell holds 0.90 s and 1.65 p electrons, of which the p orbital along the axis of Vzz holds 0.55 electrons, and the two across it 0.55 each on average; Sb2's valence shell holds 0.89 s and 1.65 p electrons, of which the p orbital along the axis of Vzz holds 0.55 electrons, and the two across it 0.55 each on average; Sb3's valence shell holds 0.91 s and 1.65 p electrons, of which the p orbital along the axis of Vzz holds 0.55 electrons, and the two across it 0.55 each on average. These counts move charge from anions to cations, so they compare only between sites with like neighbours, and to about 0.03 electron. In our tests an imbalance of under 0.2 electron followed the gradient poorly. In a few test crystals an s electron was worth about −19 mm/s of shift, and a p electron +1.", "The remaining notes are on the crystal's structure and ground state.", "The crystal's relaxation moved far from the starting structure.", "The magnetic order is undecided, since the lowest states are too close to rank with confidence. The spins lie 8.3 Å or more apart and hardly couple, so they would be paramagnetic at all but the lowest temperatures.", "The electrons with a U may settle in several states, and this is the lowest that a search found in this cell."]}, "run_times": {"this_property": ["r²SCAN single point, 3 runs (34 atoms, spin-polarised): from 31 s (25 k-points) to 63 s (98 k-points) on 16 vCPUs (AMD EPYC), summing to 2.4 min.", "r²SCAN single point with electric field gradients (34 atoms, 98 k-points, spin-polarised): 50 s on 16 vCPUs (AMD EPYC).", "Together these used 52 vCPU-minutes."]}}